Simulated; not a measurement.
{"formula": "Y4N2S3", "space_group": "Pnnm", "property": "point defect", "of": {"defect": "Y vacancy", "site": ["Y", "4g", 0.2849, 0.1552, 0]}, "method": {"name": "r²SCAN supercell at one k-point, searched from several starting structures in PBEsol, corrected for its size, and set against HSE06's band edges", "program": "VASP 6.6.1, with our DFT code for the band edges and the permittivity, and pydefect 0.10.1 for the correction"}, "notes": ["At a charge of −1 or above, the vacancy's holes can bond the anions around it in many ways. So further starting structures brought those anions together, or moved one towards the empty site. The most promising new structures, if any, were also relaxed in r²SCAN, and count where it finds them clearly lower. A still lower one isn't ruled out.", "N₂ is taken as no richer than at 1000 K and 1 bar, and all else is at 0 K.", "Only the nearest neighbours are listed, so longer bonds may be left out.", "The remaining notes are on the crystal's structure and ground state.", "The gap in r²SCAN is typically 20 to 30% too narrow, by our tests."], "structure": {"cell": {"a": 6.567, "b": 14.654, "c": 3.807}, "sites": [["Y", "4g", 0.213, 0.4366, 0], ["Y", "4g", 0.2849, 0.1552, 0], ["N", "4g", 0.1231, 0.5835, 0], ["S", "2a", 0, 0, 0], ["S", "4g", 0.2974, 0.7972, 0]], "relaxed_in": "r²SCAN", "starting_structure": "a calculated one from the Materials Project"}, "values": {"host_band_gap_eV": 2.13, "stable_charges": [1, -1, -3], "transition_levels": [{"charges": "+1/-1", "above_valence_band_eV": 1.41, "below_conduction_band_eV": 0.71}, {"charges": "-1/-3", "above_valence_band_eV": 1.74, "below_conduction_band_eV": 0.39}], "formation_energy_with_fermi_level_at_valence_band_top_eV": {"+1": 2.87, "0": 4.67, "-1": 5.69, "-2": 7.96, "-3": 9.16}, "formation_energy_with_fermi_level_in_mid_gap_eV": 3.93, "growth_for_these_energies": {"favours_the_defect": "most", "chemical_potentials_from_elements_at_0_K_eV": {"Y": -2.89}, "in_equilibrium_with": ["the phases into which the crystal would decompose, in its place", "N₂ gas at 1000 K and 1 bar", "solid YN from the Materials Project"]}, "opposite_growth": {"chemical_potentials_from_elements_at_0_K_eV": {"Y": -1.81}, "in_equilibrium_with": ["the phases into which the crystal would decompose, in its place", "solid YN from the Materials Project", "solid Y₃NS₃ (structure by analogy)", "solid Y₅S₆ from Alexandria"], "adds_to_formation_energy_eV": 1.07}, "capture_of_a_carrier": {"charge_before": 0, "captures": "electron", "zero_phonon_line_eV": 1.11, "relaxation_energy_eV": 0.71, "mean_phonon_energy_meV": 47, "huang_rhys_factor": 15.0, "classical_barrier_to_nonradiative_capture_eV": 0.06, "emission_peak_if_radiative_eV": null, "emission_width_at_300_K_eV": null}}, "ground_state": {"method": "r²SCAN", "program": "our DFT code", "energy_above_hull_meV_per_atom": 42, "magnetic_order": "none"}, "notes_on_the_results": {"notes": ["Charges from +1 to −3 were calculated, in a supercell of 72 atoms whose images lie 10.1 Å apart. There, at one mean-value k-point, away from Γ, VASP relaxed 39 defect structures with PBEsol, and then, with r²SCAN, the best at each charge that the defect held. A relaxation stops, often at its first step in the second functional, once it is predicted to gain under 4 meV more in the first or 8 meV in the second, and that gain is counted. One that runs out of steps may have up to 50 meV left. The size correction (after Kumagai and Oba) uses a static permittivity of 14.9 to 16.5 by axis. Of two sites it is on the one that is lowest at a charge of −3, by 0.56 eV in PBEsol. Its other charges were started only there, and on another site its levels may differ.", "Aligned by the mean electrostatic potential, HSE06's valence-band top lies 0.49 eV below r²SCAN's, and its conduction-band bottom 0.13 eV above r²SCAN's, whose gap is 1.51 eV with the supercell's settings. Unless it is said below, a deep level stays put while those edges move, so its depth changes by that edge's shift.", "The level (+1/−1) takes more than one electron at once (negative U), and there the charge 0 lies 0.39 eV higher. The level (−1/−3) takes more than one electron at once (negative U), and there the charge −2 lies 0.53 eV higher.", "At a charge of −3, its 2 nearest N (at first 2.26 Å away) move about 0.45 Å outwards. At a charge of −1, one N atom nearby moves 1.6 Å away from the site, and then has 1 N at 1.50 Å. At a charge of +1, one N atom nearby moves 1.9 Å away from the site, and then has 1 N at 1.50 Å, while one other N atom moves 1.9 Å away from the site, and 4 atoms have between them formed 2 N–N bonds of 1.50 Å.", "These energies put the crystal 20 meV per atom above its competing phases of other formulas, which is within the functional's error, so it is taken as level with them, which narrows the chemical potentials' range or fixes them.", "At a charge of 0 the defect can capture an electron from the conduction-band bottom, which frees 1.11 eV. The atoms then move, by 3.6 amu^½ Å in mass-weighted distance, and give 0.71 eV to phonons, so the emission peaks at 0.40 eV. Of that relaxation, 0.13 eV is the correction for the cell's size, mostly for the ions' polarisation beyond it. The motion and its forces are only those within the cell. By the forces that set off that motion, the phonons' mean energy is 47 meV, and so the Huang–Rhys factor is 15. That makes the band 0.43 eV wide at half its height in the cold, and 0.51 eV at 300 K. The two states' parabolas cross 0.06 eV up, which is the classical barrier to capture without light. Any error in HSE06's gap passes into these energies. This capture is at the level (0/−1), 1.02 eV above the valence-band top and 1.11 eV below the conduction-band bottom. That isn't among the levels above, since the state at a charge of 0 misses being stable by 0.39 eV where it comes nearest. In that state, with one unpaired electron and 81% of the atoms' spin on two N, one N atom nearby moves 1.4 Å away from the site, and then has 1 N at 1.39 Å. Stiff modes rule the phonons' mean energy, so the Huang–Rhys factor is a lower bound. By these energies so much of what the capture frees goes to phonons that it would hardly give light, so its peak and width are only for information. In our tests in GaN, this method's emission peaks were 0.15 to 0.9 eV too low.", "The remaining notes are on the crystal's structure and ground state.", "The crystal lies 42 meV per atom above another structure of this formula, one from the Materials Project in space group C2/m."], "on_the_method": {"known_error": "This sort of defect wasn't checked systematically, but donors' levels deeper than 0.1 eV were 0.4 eV from measured ones on average, and anion vacancies' 0.6 eV; formation energies were 0.5 eV off for Schottky and Frenkel pairs, nearly all in halides, and a like calculation of neutral oxygen vacancies was 0.8 eV off."}}, "run_times": {"this_property": ["Our DFT code, r²SCAN single point (18 atoms, 24 k-points): 20 s on 4 vCPUs (Intel Xeon).", "Our DFT code, HSE06 single point with band energies (18 atoms, 40 k-points, bands at 3 k-points): 3.3 min on 16 vCPUs (Intel Xeon).", "Our DFT code, r²SCAN single point with band energies (18 atoms, 64 k-points, bands at 4 k-points): 29 s on 4 vCPUs (Intel Xeon).", "Our DFT code, r²SCAN DFPT Γ-point phonons, permittivity and Born charges with their ground state (18 atoms, 40 k-points, further k-points of its own for the field's response): 53 s on 16 vCPUs (Intel Xeon).", "pydefect, finite-size charge corrections, 41 runs: 2 to 3 s each on 4 vCPUs (AMD EPYC), summing to 88 s.", "Its runs, timed or not, include those on the perfect crystal, and any on an element, but not those behind its hull of competing phases."]}}